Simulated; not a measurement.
{"material": "TiAl(101) on LaAlO₃(11−20) (rhombohedral perovskite structure)", "family": "metal films on oxides and halides", "design": {"metal": "TiAl(101)", "substrate": "LaAlO3(11-20)"}, "interface": "TiAl(101) on LaAlO₃(11−20) (rhombohedral perovskite structure)", "metal_structure": "L1₀", "model": "A clean film on a clean face, at 0 K. It is strained to a common cell with at least six of its atoms to a layer, and never to a smaller one or a multiple of that, even where the two lattices match, so it usually meets the face at many different sites. The work of adhesion is the work to part them, or twice the metal's surface energy if that is less. The contact angle follows from it by the Young–Dupré equation.", "method": "r²SCAN+rVV10 with PAW at 450 eV, in the DFT code. The learned potential PET-MAD searched for the face's reconstruction and the film's placing, and DFT relaxed the lowest that it found, with the ceramic's lower half held and the film's outer layers rigid. There is no dipole correction. Each material's crystal and surface energy, and an insulator's band edges, were calculated once beforehand, and aren't among this design's timed runs.", "check_against_measurements": {"summary": "The work of adhesion was compared with published wetting, mostly read at second hand (Harding 1970, Ogino 1973, Li 1992, Gladkikh 2015, and others). Nearly all is of liquid drops, whose works were divided by 0.78, the median ratio of the liquids' measured tensions to the calculated surface energies. On 46 pairs, changes were 0.73 J/m² off, against 0.84 for predicting none, but changes of substrate alone were no better than predicting none, and Fe, Co and Ni on silica came out about 1 J/m² too low. So the least change is supported only for a change of metal. A single contact angle, fitted to all pairs, does better, at 0.60. Pairs that reacted in the laboratory were left out, though some are allowed here, such as Ti on MgO. The angle was not scored, and the height and the barrier are unchecked. Three pairs that were found later, on Y₂O₃ and BaTiO₃, were missed by 0.4 to 0.6 J/m², and leave those figures nearly as they are. Only 16 of the listed crystals were compared, so the rest are unchecked, as are films of Sb, Bi and compounds.", "properties": {"work of adhesion": {"bar": "missed, with an error in a change of 0.73 J/m² where at most 0.45 was allowed, and 73% of signs right where 80% were needed", "least_change_taken_as_resolved": "0.8 J/m²"}}, "failed": {"a work of adhesion's change between two substrates": "an error in a change of 0.68 J/m², against a bar of 0.45 and 0.60 for predicting no change"}}, "warnings": ["The film is perfectly ordered, and none of its elements is let gather at a face. Its contact angle is only formal."], "work_of_adhesion_J_per_m2": 1.83, "work_to_part_J_per_m2": 1.83, "work_to_part_before_sides_relax_J_per_m2": 2.81, "work_to_part_by_PET_MAD_J_per_m2": 1.32, "contact_angle_degrees": 96, "metal_surface_energy_J_per_m2": 2.05, "ceramic_surface_energy_mean_of_both_faces_J_per_m2": 1.86, "first_layer_above_highest_ceramic_atom_angstrom": 1.4, "first_layer_to_nearest_ceramic_atom": {"Al–O": {"least_angstrom": 1.83, "mean_angstrom": 2.54}, "Al–La": {"least_angstrom": 3.21, "mean_angstrom": 3.36}, "Al–Al": {"least_angstrom": 3.14, "mean_angstrom": 3.36}, "Ti–O": {"least_angstrom": 2.13, "mean_angstrom": 2.21}, "Ti–La": {"least_angstrom": 3.05, "mean_angstrom": 3.52}, "Ti–Al": {"least_angstrom": 2.87, "mean_angstrom": 3.47}}, "in_the_top_angstrom_of_a_cell_of_the_bare_face": "3 O and 2 La", "area_angstrom2": 80.8, "film_principal_strains": [0.0223, -0.0479], "angle_as_laid_between_film_shortest_in_plane_bond_and_face_shortest_repeat_degrees": 0.0, "k_mesh": [5, 2, 1], "electron_barrier_with_HSE06_edges_eV": 1.02, "ceramic_HSE06_gap_on_its_mesh_eV": 5.29, "barrier_range_over_the_middle_atoms_eV": 0.35, "barrier_definition": "The bulk's HSE06 conduction edge, lined up on the electrostatic potential at the slab's middle atoms, less the slab's r²SCAN+rVV10 Fermi level. The range is the span of those atoms' line-ups. That span is between single sites of a thin, relaxed slab, and isn't the mean's error. In 173 test designs the innermost atoms alone moved the mean by at most about 0.25 eV.", "bulk_HSE06_and_r2SCAN_edges_seconds_on_16_CPUs": 36, "crystals": ["LaAlO₃ is indexed in R-3c, with a = 5.353 Å, c = 13.077 Å, as DFT relaxed it. It started from the Crystallography Open Database's entry 1521190, which PET-MAD relaxed first.", "TiAl is indexed in P4/mmm, with a = 2.806 Å, c = 4.057 Å, as DFT relaxed it. It started from the Materials Project's entry mp-1953, which PET-MAD relaxed first."], "structure_relaxed_by_PET_MAD": {"cell_angstrom": [[-0.014, 5.344, 0.0], [-15.127, 0.0, 0.0], [0.0, 0.0, 29.837]], "elements": ["O", "O", "O", "O", "O", "O", "La", "La", "La", "La", "Al", "Al", "Al", "Al", "O", "O", "O", "O", "O", "O", "O", "O", "O", "O", "O", "O", "La", "La", "La", "La", "Al", "Al", "Al", "Al", "O", "O", "O", "O", "O", "O", "O", "O", "O", "O", "O", "O", "La", "La", "La", "La", "Al", "Al", "Al", "Al", "O", "O", "O", "O", "O", "O", "O", "O", "O", "O", "O", "O", "La", "La", "La", "La", "Al", "Al", "Al", "Al", "O", "O", "O", "O", "O", "O", "Ti", "Ti", "Ti", "Ti", "Ti", "Ti", "Al", "Al", "Al", "Al", "Al", "Al", "Ti", "Ti", "Ti", "Ti", "Ti", "Ti", "Al", "Al", "Al", "Al", "Al", "Al", "Ti", "Ti", "Ti", "Ti", "Ti", "Ti", "Al", "Al", "Al", "Al", "Al", "Al", "Ti", "Ti", "Ti", "Ti", "Ti", "Ti", "Al", "Al", "Al", "Al", "Al", "Al"], "positions_angstrom": [[-3.806, 1.671, 5.5], [-11.37, 1.671, 5.5], [-7.553, 3.668, 5.5], [-15.117, 3.668, 5.5], [-1.905, 5.341, 6.412], [-9.469, 5.341, 6.412], [-1.898, 2.67, 6.418], [-9.462, 2.67, 6.418], [-5.68, 2.669, 6.457], [-13.243, 2.669, 6.457], [-0.032, 5.124, 6.594], [-7.596, 5.124, 6.594], [-3.764, 0.216, 6.594], [-11.328, 0.216, 6.594], [-5.687, 5.342, 6.539], [-13.251, 5.342, 6.539], [-3.74, 3.911, 7.615], [-11.304, 3.911, 7.615], [-0.057, 1.429, 7.616], [-7.62, 1.429, 7.616], [-0.078, 4.144, 8.091], [-7.641, 4.144, 8.091], [-3.719, 1.197, 8.091], [-11.282, 1.197, 8.091], [-5.68, 2.671, 9.063], [-13.244, 2.671, 9.063], [-5.687, 5.342, 9.209], [-13.25, 5.342, 9.209], [-1.904, 5.342, 9.22], [-9.468, 5.342, 9.22], [-3.802, 2.677, 9.187], [-11.365, 2.677, 9.187], [-15.122, 2.665, 9.187], [-7.558, 2.665, 9.187], [-1.898, 2.671, 9.292], [-9.462, 2.671, 9.292], [-7.461, 1.261, 10.464], [-15.025, 1.261, 10.464], [-3.898, 4.082, 10.464], [-11.462, 4.082, 10.464], [-7.468, 3.933, 10.614], [-15.032, 3.933, 10.614], [-3.891, 1.41, 10.614], [-11.455, 1.41, 10.614], [-1.894, 5.333, 11.79], [-9.481, 5.335, 11.813], [-1.894, 2.671, 11.816], [-9.464, 2.683, 11.843], [-5.68, 2.679, 11.835], [-13.256, 2.667, 11.829], [-15.136, 5.353, 11.868], [-7.552, 5.346, 11.862], [-3.781, 0.0, 11.881], [-11.379, 0.002, 11.869], [-5.668, 5.334, 11.994], [-13.272, 5.34, 11.988], [-3.671, 3.929, 13.146], [-11.366, 3.937, 13.138], [-0.074, 1.475, 13.055], [-7.612, 1.423, 13.093], [-3.712, 1.232, 13.389], [-11.34, 1.231, 13.374], [-0.054, 4.07, 13.432], [-7.608, 4.135, 13.359], [-5.667, 2.691, 14.396], [-13.193, 2.615, 14.679], [-5.708, 5.388, 14.525], [-13.254, 5.295, 14.525], [-1.88, 5.322, 14.579], [-9.447, 5.384, 14.479], [-3.814, 2.71, 14.524], [-11.314, 2.706, 14.524], [-0.003, 2.566, 14.59], [-7.586, 2.672, 14.524], [-1.946, 2.588, 14.839], [-9.475, 2.688, 14.443], [-7.59, 1.223, 15.731], [-15.069, 1.013, 15.512], [-3.753, 4.014, 15.939], [-11.386, 3.995, 15.949], [-22.694, 5.196, 17.362], [-17.828, 5.205, 17.546], [-27.611, 5.157, 17.53], [-22.683, 7.819, 17.406], [-17.649, 7.909, 17.059], [-27.785, 7.907, 17.12], [-20.129, 6.579, 17.517], [-15.182, 6.488, 17.342], [-25.302, 6.599, 17.521], [-20.245, 3.886, 17.388], [-15.121, 3.869, 17.346], [-25.093, 3.882, 17.326], [-19.204, 5.197, 19.756], [-14.168, 5.186, 19.696], [-24.278, 5.213, 19.694], [-19.171, 7.89, 19.668], [-14.144, 7.866, 19.654], [-24.239, 7.881, 19.723], [-21.734, 6.537, 19.699], [-16.692, 6.553, 19.67], [-26.799, 6.544, 19.72], [-21.74, 3.868, 19.704], [-16.667, 3.852, 19.65], [-26.758, 3.839, 19.676], [-20.798, 5.205, 22.029], [-15.755, 5.205, 22.029], [-25.84, 5.205, 22.029], [-20.805, 7.877, 22.029], [-15.762, 7.877, 22.029], [-25.847, 7.877, 22.029], [-23.322, 6.541, 22.029], [-18.28, 6.541, 22.029], [-28.365, 6.541, 22.029], [-23.316, 3.869, 22.029], [-18.273, 3.869, 22.029], [-28.358, 3.869, 22.029], [-22.43, 5.205, 24.337], [-17.387, 5.205, 24.337], [-27.472, 5.205, 24.337], [-22.436, 7.877, 24.337], [-17.394, 7.877, 24.337], [-27.479, 7.877, 24.337], [-19.912, 6.541, 24.337], [-14.869, 6.541, 24.337], [-24.954, 6.541, 24.337], [-19.905, 3.869, 24.337], [-14.862, 3.869, 24.337], [-24.947, 3.869, 24.337]]}, "structure_relaxed_by_DFT": {"cell_angstrom": [[-0.014, 5.344, 0.0], [-15.127, 0.0, 0.0], [0.0, 0.0, 29.837]], "elements": ["O", "O", "O", "O", "O", "O", "La", "La", "La", "La", "Al", "Al", "Al", "Al", "O", "O", "O", "O", "O", "O", "O", "O", "O", "O", "O", "O", "La", "La", "La", "La", "Al", "Al", "Al", "Al", "O", "O", "O", "O", "O", "O", "O", "O", "O", "O", "O", "O", "La", "La", "La", "La", "Al", "Al", "Al", "Al", "O", "O", "O", "O", "O", "O", "O", "O", "O", "O", "O", "O", "La", "La", "La", "La", "Al", "Al", "Al", "Al", "O", "O", "O", "O", "O", "O", "Ti", "Ti", "Ti", "Ti", "Ti", "Ti", "Al", "Al", "Al", "Al", "Al", "Al", "Ti", "Ti", "Ti", "Ti", "Ti", "Ti", "Al", "Al", "Al", "Al", "Al", "Al", "Ti", "Ti", "Ti", "Ti", "Ti", "Ti", "Al", "Al", "Al", "Al", "Al", "Al", "Ti", "Ti", "Ti", "Ti", "Ti", "Ti", "Al", "Al", "Al", "Al", "Al", "Al"], "positions_angstrom": [[-3.806, 1.671, 5.5], [-11.37, 1.671, 5.5], [-7.553, 3.668, 5.5], [-15.117, 3.668, 5.5], [-1.905, 5.341, 6.412], [-9.469, 5.341, 6.412], [-1.898, 2.67, 6.418], [-9.462, 2.67, 6.418], [-5.68, 2.669, 6.457], [-13.243, 2.669, 6.457], [-0.032, 5.124, 6.594], [-7.596, 5.124, 6.594], [-3.764, 0.216, 6.594], [-11.328, 0.216, 6.594], [-5.687, 5.342, 6.539], [-13.251, 5.342, 6.539], [-3.74, 3.911, 7.615], [-11.304, 3.911, 7.615], [-0.057, 1.429, 7.616], [-7.62, 1.429, 7.616], [-0.078, 4.144, 8.091], [-7.641, 4.144, 8.091], [-3.719, 1.197, 8.091], [-11.282, 1.197, 8.091], [-5.68, 2.671, 9.063], [-13.244, 2.671, 9.063], [-5.687, 5.342, 9.209], [-13.25, 5.342, 9.209], [-1.904, 5.342, 9.22], [-9.468, 5.342, 9.22], [-3.802, 2.677, 9.187], [-11.365, 2.677, 9.187], [-15.122, 2.665, 9.187], [-7.558, 2.665, 9.187], [-1.898, 2.671, 9.292], [-9.462, 2.671, 9.292], [-7.461, 1.261, 10.464], [-15.025, 1.261, 10.464], [-3.898, 4.082, 10.464], [-11.462, 4.082, 10.464], [-7.468, 3.933, 10.614], [-15.032, 3.933, 10.614], [-3.891, 1.41, 10.614], [-11.455, 1.41, 10.614], [-1.901, 5.331, 11.738], [-9.473, 5.349, 11.769], [-1.907, 2.672, 11.846], [-9.452, 2.681, 11.877], [-5.68, 2.678, 11.868], [-13.246, 2.664, 11.85], [-15.146, 5.345, 11.875], [-7.552, 5.347, 11.876], [-3.782, 0.009, 11.891], [-11.363, 0.009, 11.878], [-5.666, 5.336, 11.99], [-13.271, 5.333, 11.98], [-3.667, 3.944, 13.149], [-11.316, 3.956, 13.134], [-0.105, 1.48, 13.026], [-7.612, 1.444, 13.076], [-3.681, 1.257, 13.352], [-11.335, 1.236, 13.349], [-0.101, 4.101, 13.414], [-7.624, 4.138, 13.346], [-5.66, 2.679, 14.364], [-13.215, 2.676, 14.468], [-5.699, 5.381, 14.582], [-13.233, 5.304, 14.522], [-1.896, 5.349, 14.614], [-9.438, 5.378, 14.537], [-3.804, 2.724, 14.512], [-11.326, 2.718, 14.493], [-0.0, 2.574, 14.525], [-7.589, 2.653, 14.511], [-1.921, 2.608, 14.807], [-9.486, 2.658, 14.434], [-7.586, 1.206, 15.709], [-15.019, 1.064, 15.506], [-3.748, 3.99, 15.951], [-11.396, 3.928, 15.993], [-22.67, 5.203, 17.383], [-17.787, 5.204, 17.561], [-27.619, 5.152, 17.535], [-22.626, 7.859, 17.38], [-17.598, 7.919, 17.068], [-27.702, 7.904, 17.285], [-20.12, 6.575, 17.516], [-15.154, 6.496, 17.327], [-25.261, 6.558, 17.54], [-20.206, 3.89, 17.39], [-15.084, 3.857, 17.397], [-25.075, 3.866, 17.32], [-19.212, 5.216, 19.791], [-14.184, 5.201, 19.72], [-24.295, 5.22, 19.727], [-19.16, 7.904, 19.67], [-14.135, 7.867, 19.697], [-24.268, 7.894, 19.702], [-21.736, 6.556, 19.707], [-16.68, 6.561, 19.676], [-26.797, 6.549, 19.74], [-21.742, 3.878, 19.72], [-16.665, 3.867, 19.676], [-26.766, 3.855, 19.714], [-20.814, 5.215, 22.039], [-15.772, 5.215, 22.039], [-25.857, 5.215, 22.039], [-20.821, 7.887, 22.039], [-15.779, 7.887, 22.039], [-25.864, 7.887, 22.039], [-23.339, 6.551, 22.039], [-18.296, 6.551, 22.039], [-28.381, 6.551, 22.039], [-23.332, 3.879, 22.039], [-18.29, 3.879, 22.039], [-28.375, 3.879, 22.039], [-22.446, 5.215, 24.347], [-17.404, 5.215, 24.347], [-27.489, 5.215, 24.347], [-22.453, 7.887, 24.347], [-17.41, 7.887, 24.347], [-27.495, 7.887, 24.347], [-19.928, 6.551, 24.347], [-14.886, 6.551, 24.347], [-24.971, 6.551, 24.347], [-19.921, 3.879, 24.347], [-14.879, 3.879, 24.347], [-24.964, 3.879, 24.347]]}, "notes_on_the_results": {"warnings": ["The ceramic's highest atom, from which the height is taken, is one O that stands 0.42 Å higher than the top of the bare face. It needn't have risen alone."]}, "run_times": ["search of a film's placings with PET-MAD (128 atoms): 99 s on 16 vCPUs (AMD EPYC).", "r²SCAN+rVV10 relaxation of a slab, 5 runs (48 to 128 atoms): 28 to 592 s each on 16 vCPUs (AMD EPYC, Intel Xeon).", "r²SCAN+rVV10 levels of a slab (128 atoms): 130 s on 16 vCPUs (Intel Xeon)."]}